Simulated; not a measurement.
{"formula": "MgMn5O7F", "space_group": "R3m", "property": "relaxed structure and formation energy", "method": {"name": "r²SCAN+U (U = 1.7 eV on Mn)", "program": "dft", "known_error": "On oxides and halides with a U in our tests, it missed measured formation enthalpies by 0.03 eV per atom and volumes by 1% on average. Its competing phases and elements may have used any of our builds. Put on one zero, their energies agreed within 0.13 meV per atom in nine of ten, but about one magnetic run in fifty ended in another state."}, "notes": ["A learned potential took the relaxation's first steps, and DFT finished it. No distortion of lower symmetry was looked for, except any that an order of spins or orbitals brings, so the crystal may be unstable against one.", "The hull is built from a list of measured and predicted phases of these elements, in the same method. Most of those were relaxed by a learned potential and then loosely by DFT, which in a few left the potential's cell as it was.", "The energies of the metals with a U, and of O₂, F₂ and Cl₂, each have a shift that is fitted to measured formation enthalpies.", "In our tests on fluorides of Cr and Co, the method favoured the metal's higher valence by about 0.2 eV per metal atom, which bears on the energy above the hull.", "A label such as Mn1 counts that element's sites, in the structure's order.", "The formation energy is relative to hcp Mg, Mn's fitted energy, O₂'s fitted energy and F₂'s fitted energy.", "The relaxed crystal is itself among the listed phases, one from the Materials Project.", "Its gap is called direct or indirect in the zone of the magnetic cell, which is twice as large as the crystal's primitive cell and folds its bands.", "In our tests on oxides of divalent Mn or Ni, the gap in r²SCAN with a U was mostly too narrow, by up to 1.8 eV.", "r²SCAN+U can choose the wrong magnetic order, or give one to a crystal that really has none."], "caution": "Some of these results are doubtful; see the notes after them.", "structure": {"cell": {"a": 6.074, "c": 15.031}, "sites": [["Mg", "3a", 0, 0, 0], ["Mn", "3a", 0, 0, 0.2169], ["Mn", "3a", 0, 0, 0.5994], ["Mn", "9b", 0.1616, 0.8384, 0.4307], ["O", "3a", 0, 0, 0.3475], ["O", "9b", 0.1501, 0.8499, 0.7017], ["O", "9b", 0.1832, 0.8168, 0.1679], ["F", "3a", 0, 0, 0.8714]], "relaxed_in": "r²SCAN+U (U = 1.7 eV on Mn)", "before_relaxation": {"source": "a calculated one from the Materials Project", "space_group": "R3m", "cell": {"a": 6.173, "c": 15.282}, "sites": [["Mg", "3a", 0, 0, 0], ["Mn", "3a", 0, 0, 0.2168], ["Mn", "3a", 0, 0, 0.6035], ["Mn", "9b", 0.1612, 0.8388, 0.4319], ["O", "3a", 0, 0, 0.349], ["O", "9b", 0.151, 0.849, 0.7024], ["O", "9b", 0.1842, 0.8158, 0.1702], ["F", "3a", 0, 0, 0.8712]]}}, "values": {"formation_energy_eV_per_atom": -2.264, "energy_above_hull_meV_per_atom": 53, "band_gap_eV": 1.14, "gap_is_direct": true, "least_direct_gap_eV": 1.14, "density_g_per_cm3": 4.46, "volume_Å3_per_atom": 11.44, "magnetic_order": "antiferromagnetic", "kind_of_order_is_decided_in_this_method": true, "net_moment_μB_per_formula_unit": 0.0, "dimensions_of_bonding": 3, "is_polar": true, "nearest_neighbours_Å": {"Mg–F": 1.93, "Mn–O": 1.95}, "neighbours": {"Mg": "1 F at 1.93 Å and 3 O at 2.00 Å [MgFO₃ tetrahedron, angles 105 to 113°]", "Mn1": "4 O (1 at 1.96 and 3 at 2.06 Å) [MnO₄ tetrahedron]", "Mn2": "6 O (3 at 2.16 and 3 at 2.20 Å) [MnO₆ octahedron, angles 77 to 102°]", "Mn3": "5 O (4 at 1.95 and 1 at 2.11 Å) and 1 F at 2.42 Å [MnO₅F octahedron, uneven bonds, angles 86 to 98°]", "O1": "4 Mn (1 at 1.96 and 3 at 2.11 Å)", "O2": "3 Mn (2 at 1.95 and 1 at 2.20 Å) and 1 Mg at 2.00 Å", "O3": "4 Mn (2 at 1.95, 1 at 2.06 and 1 at 2.16 Å)", "F": "1 Mg at 1.93 Å and 3 Mn at 2.42 Å"}, "shortest_distances_of_other_pairs_Å": {"Mn–Mn": 2.94, "Mg–Mn": 3.26}, "lowest_mixture_of_other_formulas": [{"formula": "Mn3O4", "space_group": "I4_1/amd", "share_of_atoms": 0.75, "formation_energy_eV_per_atom": -2.061}, {"formula": "MgF2", "space_group": "P4_2/mnm", "share_of_atoms": 0.107, "formation_energy_eV_per_atom": -3.849, "structure_is_from": "the Materials Project"}, {"formula": "MgO", "space_group": "Fm-3m", "share_of_atoms": 0.071, "formation_energy_eV_per_atom": -3.047, "structure_is_from": "the Materials Project"}, {"formula": "MnO", "space_group": "Fm-3m", "share_of_atoms": 0.071, "formation_energy_eV_per_atom": -1.97, "structure_is_from": "the Materials Project"}], "energy_above_that_mixture_meV_per_atom": 53}, "notes_on_the_results": {"notes": ["Through its 3 O and 1 F, Mg shares corners with 12 Mn. Through its 4 O, Mn1 shares corners with 12 Mn (Mn–O–Mn 116 to 126°). Through its 6 O, Mn2 shares edges with 6 Mn, and corners with 3 Mg and 3 Mn (Mn–O–Mn 116°). Through its 5 O and 1 F, Mn3 shares edges with 6 Mn, and corners with 3 Mg and 3 Mn (Mn–O–Mn 123 to 126°).", "Learned potentials relaxed some other structures of this formula and put them higher, and DFT didn't calculate them. The nearest is in space group Cm, and is estimated to lie about 65 meV per atom higher.", "Occupations of the d shells' natural orbitals, out of 1 for each spin, with U = 1.7 eV on Mn: Mn1, majority 0.99 × 2, 0.98 × 2, 0.97 and minority 0.09, 0.08 × 2, 0.04 × 2; Mn2, majority 1.00 × 2, 0.99 × 3 and minority 0.10 × 2, 0.03 × 3; Mn3, majority 1.00, 0.99 × 2, 0.98, 0.49 and minority 0.23, 0.15, 0.08, 0.06 × 2.", "The electrons with a U may settle in several states, and this is the lowest that a search found in this cell."]}, "run_times": {"relaxation_and_ground_state": ["The learned potential PET-OMat, first guess at the structure, which DFT may not use (14 atoms): 8 s on 4 vCPUs (Intel Xeon).", "r²SCAN+U single point, 19 runs (spin-polarised): from 9 s to 30 s (both of those: 14 atoms, 4×4×4 k-mesh, light settings) on 4 vCPUs, summing to 5.6 min.", "r²SCAN+U search for the lowest filling of the orbitals, 2 runs (16 k-points, spin-polarised, light settings): 15 s (28 atoms) and 59 s (14 atoms) on 4 vCPUs.", "r²SCAN+U relaxation, 2 runs (14 atoms, 5×5×5 k-mesh, spin-polarised): 32 s (6 steps) and 56 s (7 steps) on 4 vCPUs (Intel Xeon).", "r²SCAN+U relaxation (28 atoms, 32 k-points, spin-polarised, 7 steps): 12 s on 16 vCPUs (AMD EPYC 9R45).", "r²SCAN+U single point with band energies, 2 runs (28 atoms, 108 k-points, spin-polarised): 59 s (bands at 40 k-points) and 2.8 min (bands at 33 k-points) on 4 vCPUs (Intel Xeon).", "Together these used 52 vCPU-minutes."]}}